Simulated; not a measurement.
{"subject": "A step of wet etching: the Si–Cl bond of Si(SiH₃)₃–Cl, attacked in water by water, with 6 further water molecules", "context": "The cluster is a free molecule that stands for one site of silicon after a halogen's etch, with no lattice to hold it. The etchant is met in rinses and every aqueous bath. Clusters and etchants are crossed systematically, so this needn't be a workable etch, and one step's rate isn't a film's etch rate.", "cluster_smiles": "[SiH3][Si:1]([SiH3])([SiH3])[Cl:2]", "etchant_smiles": "[OH2:3]", "numbered_atoms": "1 is the centre, 2 leaves it, and 3 or an atom like it attacks. Protons on N, O, S and halogens are free to move, so the names are of the starting forms.", "total_charge": 0, "method": {"search": "A learned potential (OrbMol-v2), with a correction for the solvent that we fitted to DFT, searched at random for the complexes, intermediates and saddles, with protons passing directly or by way of the other molecules. It kept only paths on which the named etchant breaks the named bond, though a water may bind the centre too, and which leave the cluster's other bonds whole. So an attack by another of the molecules, on another bond or on a capping group may be faster. Most of that search ran on a quicker network that we taught to copy the potential, which then refined the lowest. All structures are closed shells, so no path by way of radicals, or of the solid's own electrons and holes, was searched.", "structures_and_vibrations": "B3LYP-D4 in PySCF, in a C-PCM continuum of water with SMD's radii (but at least 2 Å for metals), then converged the lowest candidates, followed each saddle downhill to both its ends by relaxations in short steps, and gave the vibrations, by differences of its forces. Its basis is def2-SVP on H to F, and def2-TZVP on heavier atoms without the main groups' f functions, with diffuse functions on N, chalcogens and halogens. Every structure, vibration and energy here is from DFT or beyond. ", "energies": "Final energies are single points by PySCF, in the def2-TZVPD basis with density fitting, in SMD's continuum of water at 25 °C, with SMD18's radii for Br and I and at least 2 Å for each metal. Elements past Kr have def2's scalar-relativistic core potentials, and there is no other relativity, no spin–orbit coupling and no counterpoise correction. The second continuum is C-PCM, with 1.2 times the van der Waals radii (1.32 Å for H, and at least 2.4 Å for metals) and no surface tensions. The values in a vacuum are on the same structures. There most ions with two or more negative charges don't bind their last electrons, which only the basis holds in. CCSD(T) is a composite estimate of its basis limit in a vacuum, with ωB97M-V's solvation energy added: Hartree–Fock in quadruple zeta, MP2's correlation extrapolated from triple and quadruple zeta (both by PySCF), and Psi4's DLPNO-CCSD(T) less its local MP2 in triple zeta, with its normal cut-offs, but for a tight one on pairs and looser ones on triples. The bases are jun-cc-pV(n+d)Z for H, B to F and Al to Cl, cc-pwCVnZ for the d block, and aug-cc-pwCVnZ less its highest diffuse shell for the heavier p block, with core potentials from Cu on. The d block's outer cores and the heavier p block's d shells are correlated, and other cores are frozen. On 14 small reactions of ours, the local approximation was 0.014 eV (0.6% of their mean size) from canonical CCSD(T) on average, and at most 0.04 eV (3%), and bound every complex a little too weakly.", "charges_and_bond_orders": "Charges, Wiberg's bond orders (both in intrinsic atomic orbitals) and frontier levels are ωB97M-V's in SMD. Atoms are numbered by their lines in that point's own structure, and angles are in degrees.", "free_energies": "A free energy adds to each method's energy the zero-point and thermal terms of a rigid rotor and harmonic oscillator, with Grimme's free-rotor entropy for soft modes, at 1 mol/L. Each state is the lowest arrangement that was found for it, with no symmetry number or entropy of conformers, so values are for one bond. Changes of conformer and of hydrogen bonds, the moves of protons away from an intermediate's centre or within the reactants' and products' complexes, and a metal's uptake of water are all taken to be fast.", "barriers_and_rates": "The barrier is the largest rise in free energy along the path, from the separate reactants, their complex, or any intermediate that is reached before that rise's top. B3LYP-D4, with estimated thermal terms, judges which minima off the path are so reached. But where such a minimum seemed deep enough to raise the barrier, and its way in lay within about 30 kJ/mol of that top, ωB97M-V at 25 °C settles it for all methods. Every method's barrier is along the path that is lowest by ωB97M-V, which needn't be its own lowest. Rates are Eyring's, with no tunnelling or recrossing. The continuum is that of pure water at 25 °C at every temperature, which is a rough stand-in for a hot or concentrated bath, and its own entropy is counted in the energy. Bringing molecules together costs a gas's entropy here, so a barrier from the separate reactants probably grows too fast with temperature, by roughly 15 kJ/mol in 100 K, and these rates give no reliable activation energy."}, "known_errors": "These calculations missed their check against measurements, in every method. On 31 measured rates of molecules in water, ωB97M-V's barriers are 13 kJ/mol (17%) off on average, which is over a hundredfold in rate. It orders 49 of 53 clearly different pairs of molecules' rates rightly, but its differences are about as far off as the measured ones are large. Against 19 etch rates of Si, Ge and their compounds, each taken as one site's barrier, it's 27 kJ/mol (30%) off, and orders only 16 of 21 clear pairs rightly, so it doesn't predict selectivities. Its 22 activation energies are 30 kJ/mol (51%) too low on average. No molecule tested an oxidation, fluoride's attack on Si, or any bond of Si or Ge but Si–O, and nothing tested HfO₂, ZrO₂, a low-k film or any III–V compound but AlN. In our own tests, three new searches in place of the one, with an earlier and less thorough way of following them up, moved 102 barriers by 4 kJ/mol (6%) on average, 13 of them by over 10, and by at most 26. Converging and vibrating the structures again in a triple-zeta basis on every atom moved 21 smaller cases' barriers by 1.2 kJ/mol (1.4%) on average, and by at most 4. The forces leave out the grid's response. Adding it, on a finer grid, moved 34 structures' free energies by 0.3 kJ/mol on average (0.4% of a typical barrier), and by at most 3.", "separate_reactants": {"about": "The zero of every level is the cluster alone at 1 mol/L, and the etchant together with its waters at 7.9 mol/L, which is pure water's 55.3 shared among such clusters, each in the continuum.", "cluster": {"centre": "Si2", "centre's_charge": 0.22, "centre's_neighbours": [{"atoms": "Si2–Cl5", "group": "Cl, which leaves", "length_ang": 2.128, "bond_order": 0.82, "charge": -0.38, "hydrogen_bonds_accepted": 0}, {"atoms": "Si2–Si1", "group": "SiH₃", "length_ang": 2.348, "bond_order": 0.97, "charge": 0.42, "angle_from_the_leaving_atom": 107}, {"atoms": "Si2–Si3", "group": "SiH₃", "length_ang": 2.348, "bond_order": 0.97, "charge": 0.41, "angle_from_the_leaving_atom": 106}, {"atoms": "Si2–Si4", "group": "SiH₃", "length_ang": 2.348, "bond_order": 0.97, "charge": 0.42, "angle_from_the_leaving_atom": 107}], "highest_filled_eV": -9.617, "lowest_empty_eV": 0.582}, "etchant_with_its_waters": {"molecules": "7 H₂O", "highest_filled_eV": -11.264}}, "mechanism": "direct: no adduct of the new group was found to lie on the path", "lowest_path_found": [{"point": "the reactants' complex", "molecules": "Si₄H₉Cl + 7 H₂O", "free_energy_at_25_C_kJ_per_mol": {"ωB97M-V": 21.6, "PBE0-D3(BJ)": 26.0, "r²SCAN-D4": 25.5, "LC-ωPBE-D3(BJ)": 23.5, "ωB97M-V in C-PCM": 23.7}, "energy_without_thermal_terms_by_ωB97M-V_kJ_per_mol": -32.5, "centre": "Si2", "centre's_charge": 0.24, "centre's_neighbours": [{"atoms": "Si2–Cl5", "group": "Cl, which leaves", "length_ang": 2.182, "bond_order": 0.73, "charge": -0.44, "hydrogen_bonds_accepted": 0}, {"atoms": "Si2–Si1", "group": "SiH₃", "length_ang": 2.345, "bond_order": 0.97, "charge": 0.43, "angle_from_the_leaving_atom": 104}, {"atoms": "Si2–Si3", "group": "SiH₃", "length_ang": 2.348, "bond_order": 0.97, "charge": 0.42, "angle_from_the_leaving_atom": 103}, {"atoms": "Si2–Si4", "group": "SiH₃", "length_ang": 2.345, "bond_order": 0.98, "charge": 0.42, "angle_from_the_leaving_atom": 99}]}, {"point": "saddle 1", "what": "Between the two ends of its descents, Si2–O8 forms, Si2–Cl5 breaks and H27 moves from O8 to O10.", "unstable_mode_per_cm": "223i", "that_mode_mostly_changes": ["O10–H27", "O8–H27"], "free_energy_at_25_C_kJ_per_mol": {"ωB97M-V": 31.7, "PBE0-D3(BJ)": 34.5, "r²SCAN-D4": 33.9, "LC-ωPBE-D3(BJ)": 31.1, "ωB97M-V in C-PCM": 41.3}, "energy_without_thermal_terms_by_ωB97M-V_kJ_per_mol": -17.8, "centre": "Si2", "centre's_charge": 0.33, "centre's_neighbours": [{"atoms": "Si2–Cl5", "group": "Cl, which leaves", "length_ang": 2.555, "bond_order": 0.35, "charge": -0.65, "hydrogen_bonds_accepted": 0}, {"atoms": "Si2–Si1", "group": "SiH₃", "length_ang": 2.337, "bond_order": 0.98, "charge": 0.42, "angle_from_the_leaving_atom": 84}, {"atoms": "Si2–Si3", "group": "SiH₃", "length_ang": 2.339, "bond_order": 0.98, "charge": 0.41, "angle_from_the_leaving_atom": 83}, {"atoms": "Si2–Si4", "group": "SiH₃", "length_ang": 2.338, "bond_order": 0.98, "charge": 0.41, "angle_from_the_leaving_atom": 83}, {"atoms": "Si2–O8", "group": "OH₂", "length_ang": 1.922, "bond_order": 0.41, "charge": -0.73, "hydrogen_bonds_accepted": 1, "angle_from_the_leaving_atom": 179}], "other_changing_bonds": [{"atoms": "O8–H27", "length_ang": 1.124, "bond_order": 0.51}, {"atoms": "O10–H27", "length_ang": 1.315, "bond_order": 0.33}]}, {"point": "the products' complex", "molecules": "Si₄H₁₀O + Cl⁻ + H₃O⁺ + 5 H₂O", "free_energy_at_25_C_kJ_per_mol": {"ωB97M-V": 3.1, "PBE0-D3(BJ)": -7.0, "r²SCAN-D4": -10.0, "LC-ωPBE-D3(BJ)": 0.3, "ωB97M-V in C-PCM": 5.6}, "energy_without_thermal_terms_by_ωB97M-V_kJ_per_mol": -51.1, "centre": "Si2", "centre's_charge": 0.48, "centre's_neighbours": [{"atoms": "Si2–Cl5", "group": "Cl, which leaves", "length_ang": 3.964, "bond_order": 0, "charge": -0.73, "hydrogen_bonds_accepted": 3}, {"atoms": "Si2–Si1", "group": "SiH₃", "length_ang": 2.349, "bond_order": 0.98, "charge": 0.39}, {"atoms": "Si2–Si3", "group": "SiH₃", "length_ang": 2.355, "bond_order": 0.96, "charge": 0.36}, {"atoms": "Si2–Si4", "group": "SiH₃", "length_ang": 2.353, "bond_order": 0.96, "charge": 0.38}, {"atoms": "Si2–O9", "group": "OH", "length_ang": 1.688, "bond_order": 0.72, "charge": -0.86, "hydrogen_bonds_accepted": 1}]}], "barrier": {"at_25_C_kJ_per_mol": {"ωB97M-V": 31.7, "PBE0-D3(BJ)": 34.5, "r²SCAN-D4": 33.9, "LC-ωPBE-D3(BJ)": 31.1, "ωB97M-V in C-PCM": 41.3}, "range_over_the_methods_kJ_per_mol": 10.2, "that_range_as_percent_of_ωB97M-V's_barrier": 32, "by_ωB97M-V_it_runs": "from the separate reactants to saddle 1", "its_parts_by_ωB97M-V_kJ_per_mol": {"energy_in_a_vacuum": 57.3, "the_continuum": -75.1, "zero_point_energy": 1.5, "thermal_enthalpy": 0.2, "minus_T_times_entropy": 47.8}, "the_same_rise_by_the_structures'_B3LYP-D4_kJ_per_mol": 42.4}, "rates": [{"celsius": 25, "barrier_by_ωB97M-V_kJ_per_mol": 31.7, "log10_of_the_rate_per_second_in_pure_water": {"ωB97M-V": 7.2, "PBE0-D3(BJ)": 6.7, "r²SCAN-D4": 6.9, "LC-ωPBE-D3(BJ)": 7.4, "ωB97M-V in C-PCM": 5.6}}, {"celsius": 80, "barrier_by_ωB97M-V_kJ_per_mol": 41.0, "log10_of_the_rate_per_second_in_pure_water": {"ωB97M-V": 6.8, "PBE0-D3(BJ)": 6.4, "r²SCAN-D4": 6.5, "LC-ωPBE-D3(BJ)": 6.9, "ωB97M-V in C-PCM": 5.4}}, {"celsius": 160, "barrier_by_ωB97M-V_kJ_per_mol": 54.7, "log10_of_the_rate_per_second_in_pure_water": {"ωB97M-V": 6.4, "PBE0-D3(BJ)": 6.0, "r²SCAN-D4": 6.1, "LC-ωPBE-D3(BJ)": 6.4, "ωB97M-V in C-PCM": 5.2}}], "net_reaction": {"about": "That bond's reaction with the neutral reagent, between separate molecules in the continuum with no explicit water, each at 1 mol/L but for water, which is pure. Against eight measured equilibria, ωB97M-V's net reactions are 28 kJ/mol (109%) too favourable for the four in which HF replaces a borate's OH, and 6 (47%) off on average for the rest.", "smiles": "O + [SiH3][Si]([SiH3])([SiH3])Cl >> Cl + O[Si]([SiH3])([SiH3])[SiH3]", "free_energy_at_25_C_kJ_per_mol": {"ωB97M-V": 22.1, "PBE0-D3(BJ)": 27.0, "r²SCAN-D4": 20.6, "LC-ωPBE-D3(BJ)": 23.1, "CCSD(T)": 24.1, "ωB97M-V in C-PCM": 15.8}, "energy_without_thermal_terms_by_ωB97M-V_kJ_per_mol": 36.6}, "other_saddles_or_held_points": {"about": "These are the structures' own B3LYP-D4 energies, with no thermal terms, above the reactants' complex. None is on the paths above.", "list": [{"between": ["the products' complex", "an adduct"], "is_a_saddle": true, "energy_kJ_per_mol": -4.5, "changing_bonds_ang": ["Si–Cl 2.76", "O–H 1.24", "O–H 1.18"]}, {"between": ["the reactants' complex", "an adduct"], "is_a_saddle": true, "energy_kJ_per_mol": 71.0, "changing_bonds_ang": ["Si–O 2.95", "O–H 1.04", "O–H 1.34", "O–H 1.52", "O–H 1.11"]}]}, "starts_in_the_search": 10758, "series": ["Si–Cl, with H or SiH₃ on the centre, in which what changes is the number of SiH₃ groups on the centre", "Si(SiH₃)₃–Cl with each etchant"], "structures_ang": {"the separate cluster": ["Si 0.657 1.879 1.065", "Si -0.379 0.236 -0.254", "Si 1.070 -0.647 -1.876", "Si -1.388 -1.443 1.040", "Cl -1.948 1.209 -1.313", "H -0.328 2.460 2.014", "H 1.196 2.957 0.197", "H 1.770 1.257 1.828", "H 1.616 0.451 -2.715", "H 2.188 -1.349 -1.195", "H 0.336 -1.608 -2.739", "H -2.103 -2.399 0.157", "H -0.334 -2.166 1.799", "H -2.352 -0.836 1.992"], "the reactants' complex": ["Si -3.276 0.686 -0.637", "Si -1.484 1.813 -1.644", "Si -0.078 0.494 -2.985", "Si -0.393 3.421 -0.330", "Cl -2.442 3.146 -3.081", "O -0.291 -2.571 0.067", "O -0.798 0.402 2.772", "O -0.338 0.173 0.093", "O 2.194 -2.514 -1.066", "O 0.255 -2.122 2.799", "O 2.371 -0.021 0.099", "O 2.874 -1.214 2.523", "H -3.159 -0.778 -0.860", "H -4.570 1.145 -1.211", "H -3.300 0.946 0.826", "H -0.289 -0.950 -2.714", "H 1.345 0.826 -2.721", "H -0.359 0.752 -4.422", "H -1.410 4.336 0.254", "H 0.499 4.223 -1.210", "H 0.416 2.842 0.770", "H -0.915 -3.173 -0.363", "H 0.572 -2.676 -0.409", "H -0.487 -0.533 2.891", "H -1.745 0.385 2.977", "H -0.545 0.357 1.044", "H -0.462 -0.802 0.006", "H 2.369 -1.596 -0.748", "H 2.161 -2.442 -2.032", "H 1.203 -1.851 2.743", "H 0.025 -2.386 1.882", "H 1.399 0.182 0.082", "H 2.819 0.750 -0.278", "H 3.070 -0.548 3.200", "H 2.769 -0.704 1.684"], "saddle 1": ["Si -0.664 -2.336 -2.975", "Si -0.748 -0.242 -1.942", "Si -2.733 0.995 -1.999", "Si 1.265 0.899 -1.606", "Cl -0.487 0.629 -4.329", "O 1.430 -1.897 1.203", "O -0.742 3.218 0.743", "O -0.902 -0.911 -0.147", "O 1.761 2.942 1.834", "O -1.162 0.724 1.642", "O 0.935 -4.304 2.534", "O 1.276 0.353 2.784", "H 0.642 -2.515 -3.660", "H -0.813 -3.439 -1.981", "H -1.755 -2.475 -3.973", "H -2.434 2.435 -2.213", "H -3.489 0.875 -0.719", "H -3.619 0.522 -3.094", "H 2.309 0.349 -2.509", "H 1.760 0.769 -0.210", "H 1.089 2.344 -1.896", "H 2.179 -1.946 0.588", "H 0.657 -1.661 0.648", "H -0.681 3.339 -0.216", "H 0.192 3.229 1.073", "H -1.579 -1.598 -0.017", "H -1.044 -0.156 0.673", "H 1.678 2.034 2.205", "H 1.926 3.514 2.598", "H -0.335 0.620 2.180", "H -1.096 1.642 1.253", "H 1.125 -3.452 2.080", "H 1.195 -4.154 3.455", "H 1.473 -0.472 2.274", "H 1.389 0.126 3.719"], "the products' complex": ["Si 1.714 -1.865 3.202", "Si 1.085 -2.052 0.946", "Si 2.825 -1.235 -0.416", "Si 0.647 -4.298 0.400", "Cl -1.252 -0.992 -2.075", "O -1.442 3.385 -2.738", "O -0.475 1.302 1.688", "O 0.615 1.608 -2.198", "O -0.315 -1.122 0.784", "O 1.258 2.454 0.251", "O -2.741 2.262 1.010", "O -3.078 1.484 -1.569", "H 2.955 -2.651 3.426", "H 0.647 -2.386 4.097", "H 1.976 -0.444 3.554", "H 3.209 0.147 -0.023", "H 4.011 -2.117 -0.247", "H 2.440 -1.230 -1.851", "H 0.296 -4.445 -1.037", "H -0.476 -4.830 1.218", "H 1.864 -5.109 0.675", "H -2.131 2.768 -2.395", "H -1.652 3.502 -3.677", "H 0.248 1.799 1.125", "H -0.445 0.337 1.375", "H -0.062 2.274 -2.470", "H 0.114 0.764 -2.159", "H -3.982 1.316 -1.878", "H -0.694 -1.076 -0.140", "H 2.146 2.127 0.465", "H 1.065 2.120 -0.674", "H -1.398 1.683 1.430", "H -3.462 1.913 1.556", "H -2.935 1.960 0.084", "H -2.576 0.648 -1.739"]}, "run_times": ["search by a learned potential (OrbMol-v2) plus a model of solvation (35 atoms): 1,195 s on 32 vCPUs (AMD EPYC).", "convergence of saddles, with the descents to their ends, by B3LYP-D4 in C-PCM water, in PySCF, 5 runs (35 atoms): 710 to 1,667 s each on 16 vCPUs (AMD EPYC, Intel Xeon).", "relaxation of the lowest candidates by B3LYP-D4 in C-PCM water, in PySCF, 3 runs (35 atoms): 692 to 948 s each on 16 vCPUs (AMD EPYC).", "vibrations by B3LYP-D4 in C-PCM water, in PySCF, 3 runs (35 atoms): 1,097 to 1,486 s each on 32 vCPUs (AMD EPYC, Intel Xeon).", "search by a learned potential (OrbMol-v2) plus a model of solvation, 3 runs (14 to 21 atoms): 21 to 900 s each on 16 vCPUs (AMD EPYC).", "relaxation of the lowest candidates by B3LYP-D4 in C-PCM water, in PySCF, 5 runs (2 to 21 atoms): 16 to 242 s each on 4 vCPUs (AMD EPYC).", "vibrations by B3LYP-D4 in C-PCM water, in PySCF, 3 runs (14 to 21 atoms): 125 to 243 s each on 16 vCPUs (AMD EPYC).", "search by a learned potential (OrbMol-v2) plus a model of solvation, 2 runs (2 to 3 atoms): 9 to 10 s each on 4 vCPUs (AMD EPYC).", "vibrations by B3LYP-D4 in C-PCM water, in PySCF, 2 runs (2 to 3 atoms): 7 s each on 4 vCPUs (AMD EPYC).", "def2-TZVPD single points in PySCF, in four functionals in SMD water, and in ωB97M-V also in C-PCM and a vacuum, 3 runs (35 atoms): 789 to 1,071 s each on 8 vCPUs (AMD EPYC, Intel Xeon).", "def2-TZVPD single points in PySCF, in four functionals in SMD water, and in ωB97M-V also in C-PCM and a vacuum, 5 runs (2 to 21 atoms): 9 to 243 s each on 4 vCPUs (AMD EPYC)."]}